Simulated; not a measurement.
{"formula": "CaInGaF6", "space_group": "P312", "property": "infrared spectrum", "method": {"name": "r²SCAN, from the harmonic vibrations at Γ and the Born charges", "program": "dft", "known_error": "In our tests of r²SCAN on 200 measured infrared and Raman lines of 41 crystals, half of the frequencies were within 1.6% and nine in ten within 7%, soft ones worst, but no intensity was compared with a measurement."}, "notes": ["By symmetry, the optical modes are 3A1, seen in Raman spectra alone; 5A2, seen in infrared spectra alone; and 8E, seen in both Raman and infrared spectra.", "Only a few kinds of bond are examined in naming a mode's motion, so it may also stretch others.", "The lines are at their harmonic, transverse frequencies. Stability away from Γ wasn't calculated. Intensities are areas, averaged over directions and for a mole of the formula as it's written. A relative one has the largest as 100, and is null where symmetry forbids the line. Brackets give the direction of the field that is absorbed. Only the main shares of the kinetic energy are given.", "The remaining notes are on the crystal's structure and ground state.", "The gap of a halide in r²SCAN is typically 25 to 35% too narrow, by our tests."], "values": {"infrared_active_lines": 13, "strongest_line_cm-1": 359, "its_intensity_km_per_mol": 730, "total_intensity_km_per_mol": 2408, "highest_polar_longitudinal_frequency_cm-1": 513, "lines": [{"frequency_cm-1": 43, "symmetry": "A2 (∥ c)", "relative_intensity": 8, "raman_active": false, "kinetic_energy": "F 45%, In 40%"}, {"frequency_cm-1": 53, "symmetry": "E (⊥ c)", "relative_intensity": 14, "raman_active": true, "kinetic_energy": "In 65%, F 21%"}, {"frequency_cm-1": 75, "symmetry": "A2 (∥ c)", "relative_intensity": 5, "raman_active": false, "kinetic_energy": "F 46%, Ca 28%, In 26%"}, {"frequency_cm-1": 109, "symmetry": "E (⊥ c)", "relative_intensity": 0, "raman_active": true, "kinetic_energy": "F 97%", "motion": "turns GaF₆ groups"}, {"frequency_cm-1": 163, "symmetry": "A2 (∥ c)", "relative_intensity": 2, "raman_active": false, "kinetic_energy": "F 42%, Ca 32%, Ga 26%"}, {"frequency_cm-1": 186, "symmetry": "A1", "relative_intensity": null, "raman_active": true, "kinetic_energy": "F 100%", "motion": "bends GaF₆ groups"}, {"frequency_cm-1": 211, "symmetry": "E (⊥ c)", "relative_intensity": 14, "raman_active": true, "kinetic_energy": "F 88%", "motion": "bends GaF₆ groups"}, {"frequency_cm-1": 257, "symmetry": "E (⊥ c)", "relative_intensity": 31, "raman_active": true, "kinetic_energy": "F 64%, Ca 32%"}, {"frequency_cm-1": 281, "symmetry": "E (⊥ c)", "relative_intensity": 16, "raman_active": true, "kinetic_energy": "F 52%, Ga 38%", "motion": "bends GaF₆ groups"}, {"frequency_cm-1": 329, "symmetry": "E (⊥ c)", "relative_intensity": 0, "raman_active": true, "kinetic_energy": "F 97%", "motion": "stretches Ga–F antisymmetrically"}, {"frequency_cm-1": 347, "symmetry": "A2 (∥ c)", "relative_intensity": 46, "raman_active": false, "kinetic_energy": "F 59%, Ca 25%, Ga 15%", "motion": "bends GaF₆ groups"}, {"frequency_cm-1": 359, "symmetry": "E (⊥ c)", "relative_intensity": 100, "raman_active": true, "kinetic_energy": "F 71%, Ca 25%", "motion": "bends GaF₆ groups"}, {"frequency_cm-1": 374, "symmetry": "A1", "relative_intensity": null, "raman_active": true, "kinetic_energy": "F 100%", "motion": "bends GaF₆ groups"}, {"frequency_cm-1": 433, "symmetry": "A2 (∥ c)", "relative_intensity": 42, "raman_active": false, "kinetic_energy": "F 74%, Ga 26%", "motion": "stretches Ga–F antisymmetrically"}, {"frequency_cm-1": 459, "symmetry": "E (⊥ c)", "relative_intensity": 49, "raman_active": true, "kinetic_energy": "F 76%, Ga 23%", "motion": "stretches Ga–F antisymmetrically"}, {"frequency_cm-1": 506, "symmetry": "A1", "relative_intensity": null, "raman_active": true, "kinetic_energy": "F 100%", "motion": "stretches Ga–F symmetrically"}]}, "structure": {"cell": {"a": 5.667, "c": 5.632}, "sites": [["Ca", "1a", 0, 0, 0], ["In", "1d", "1/3", "2/3", 0.5], ["Ga", "1e", "2/3", "1/3", 0], ["F", "6l", 0.3794, 0.0661, 0.8098]], "relaxed_in": "r²SCAN", "starting_structure": "a calculated one from the Alexandria database"}, "ground_state": {"method": "r²SCAN", "program": "dft", "energy_above_hull_meV_per_atom": 69, "magnetic_order": "none"}, "notes_on_the_results": {"notes": ["The Born charges, as means over directions and each element's atoms, are 2.38 for Ca, 1.71 for In, 3.11 for Ga and −1.20 for F. A line's dipole needn't follow from the mean Born charges, since their principal values run from −1.75 to −0.69 for F."]}, "run_times": {"this_property": ["r²SCAN DFPT Γ-point phonons, permittivity and Born charges with their ground state (9 atoms, 4×4×4 k-mesh, further k-points of its own for the field's response): 9 s on 16 vCPUs (AMD EPYC)."]}}